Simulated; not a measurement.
{"step": "Ni(tmeda)Cl* + AlH(CH3)2Cl* → Ni(tmeda)(CH3)Cl* + AlH(CH3)Cl*", "abbreviations": {"tmeda": "tetramethylethylenediamine, C6H16N2"}, "face": "Ni₂Al₃(10-11)", "about": "Part of a network of reactions for the thermal atomic layer deposition of Ni2Al3 on itself. The slab was cut from the crystal at rev-vdW-DF2's lattice (a = 4.023, c = 4.895 Å), and is 8.5 Å thick, with its lowest 56% of atoms held and Al outermost. In rev-vdW-DF2 it had the lowest surface energy of 27 endings of 9 low-index faces that aren't polar, each in its smallest cell, at chemical potentials midway between those of the film's equilibria with its two neighbouring solids. In rev-vdW-DF2's tests of this slab with Cl, CO and an adatom, a finer k-mesh than the energies' moved an energy of adsorption by up to 0.01 eV (0.9%), a wider cell (where the site was the same) by 0.01 eV (0.9%), and more held layers by 0.04 eV (2.9%), where the percentages are of those energies' mean size.", "method": "Plane-wave PAW DFT in our DFT code. rev-vdW-DF2 made the structures and vibrations, from starts that learned potentials proposed, and r²SCAN+rVV10, optB88-vdW and RPBE are single points on those structures. optB88-vdW is close kin to rev-vdW-DF2, so their agreement shows little, and RPBE has no dispersion, so it binds large fragments too weakly. A star marks what is adsorbed. Each fragment is alone in its cell on a clean face, where a film that grows is crowded and rough. Energies are electronic, with no zero-point energy unless they say so. The slab is Al96Ni48, with its lowest 80 atoms held, in a cell of 1.93 nm² by 27.5 Å, with a dipole correction. Its k-mesh is 2×2 shifted for structures and 3×3 for energies, which are extrapolated from a Gaussian smearing of 0.2 eV. Each energy had a search for lower electronic states. rev-vdW-DF2's also tested for a magnet, and the other methods have spin only where it found one. Wavenumbers are with the slab held still, so by the reduced mass the stretch of a bond to one of its atoms is too low, by up to about half where that atom is much the lighter. Reactants and products are each at their lowest found, and apart, from runs that aren't among those timed here. Atoms count as bonded within 1.22 times the sum of their covalent radii plus 0.1 Å, and hollows of different stacking aren't told apart.", "search": "The learned potential PET-MAD began 36 scans and 80 guesses with the bonds half made, and refined the lowest, which it also tried at 24 other places. Another learned potential climbed from 32 copies of the lowest tops. A second search began from a low pose of Ni(tmeda)Cl* that DFT had relaxed. DFT tried 4 of the lowest paths, and a lower one may exist. Moves between sites and conformers are taken to be faster than the step. One calculator jumped between all these structures, which is the likely cause of any warning on its trajectory's energy.", "known_errors": ["Against 15 barriers of small molecules on Ru, Rh, Ir and NiAl, derived from measurements (three are those of functionals that match molecular beams, one of them RPBE), the mean absolute error was 0.41 eV (46% of the mean size) in rev-vdW-DF2, 0.50 (55%) in r²SCAN+rVV10, 0.35 (39%) in optB88-vdW and 0.16 (18%) in RPBE. On average rev-vdW-DF2 put the 7 from the gas 0.56 eV (77%) too low, the 5 splittings on the surface 0.29 eV (31%) too low and the 3 recombinations 0.28 eV (22%) too high. In rev-vdW-DF2, 29 differences between them of over 0.2 eV (0.87 on average) were 58% off, and 86% had the right sign. So rev-vdW-DF2 missed our pass mark (0.2 eV and 25%, with differences under 50% off and 85% right in sign). RPBE met it. Trends between faces are barely tested. No measured case had a halogen, a precursor or a large ligand, or was on Mo or a silicide.", "In all 26 whole reactions that were checked against tabulated enthalpies (of metal halides, carbonyls and RuO₄), all four methods put the way from the gaseous precursor to the film too far uphill, by a mean 1.6 to 1.9 eV a molecule (47% to 57% of the mean size). Their spread doesn't show this error, and how it's shared among the steps is unknown.", "A random 162 steps were searched again on PET-MAD alone, about three times as hard and from another seed. In rev-vdW-DF2 its top was over 0.1 eV lower (about 14% of a typical barrier) in 24, and that much higher in 11. Only 10 of the lower ones were converged saddles that lead to the products, and those were at most 0.5 eV lower.", "As a test of the program alone, VASP made r²SCAN+rVV10 single points on the same structures for 1099 steps of smaller fragments without spin. Its barriers differed from our DFT code's by a mean 0.004 eV (0.6% of their mean size), and by at most 0.03."], "outcome": "The top is a saddle that was converged on DFT's forces, with a negative curvature along its mode. DFT relaxations from its two sides gave the structures before and after it. Those could stop at 0.05 eV/Å, so either may be a shelf and no true minimum.", "reaction_energy_eV": {"rev-vdW-DF2": 0.27, "r²SCAN+rVV10": 0.32, "optB88-vdW": 0.3, "RPBE": 0.49, "range": "0.22 eV, 64% of their mean size (0.05 eV without RPBE)", "signs": "agree"}, "in_rev-vdW-DF2": {"apart": {"Ni(tmeda)Cl*": "Ni to 4 Al; N to 1 Al; Cl to 1 Al", "AlH(CH3)2Cl*": "Cl to 1 Al; H to 1 Al", "AlH(CH3)Cl*": "Al to 2 Al; Cl to 1 Al; H to 1 Al", "Ni(tmeda)(CH3)Cl*": "Ni to 4 Al; C to 1 Al; N to 1 Al; Cl to 1 Al"}, "along_the_path": {"before": {"eV_against_the_top_on_the_structures_mesh": -0.5, "parting_Al27–C28_Å": 2.34, "forming_Ni1–C28_Å": 4.31, "bonded": "Ni to 4 Al; Cl to 1 Al (×2); Al to 4 Al; C to 1 Al; H to 1 Al"}, "top": {"eV_against_the_top_on_the_structures_mesh": 0.0, "parting_Al27–C28_Å": 3.49, "forming_Ni1–C28_Å": 3.28, "bonded": "Ni to 4 Al; Cl to 1 Al (×2); Al to 4 Al; C to 2 Al; H to 1 Al"}, "after": {"eV_against_the_top_on_the_structures_mesh": -0.62, "parting_Al27–C28_Å": 3.9, "forming_Ni1–C28_Å": 2.35, "bonded": "Ni to 4 Al; Cl to 1 Al (×2); Al to 2 Al; C to 1 Al; H to 1 Al"}}, "at_the_top": {"bonds_to_the_slab_Å": {"Ni1–Al(s)": [2.37, 2.38, 2.51, 2.54], "Cl26–Al(s)": [2.38], "Al27–Al(s)": [2.7, 3.0, 3.03, 3.15], "C28–Al(s)": [2.12, 2.45], "Cl36–Al(s)": [2.44], "H37–Al(s)": [1.76]}, "own_bonds_Å": {"C2–N6": 1.45, "N6–C7": 1.46, "N6–C11": 1.46, "C11–C14": 1.52, "Ni1–N17": 2.19, "C14–N17": 1.5, "N17–C18": 1.48, "N17–C22": 1.48, "Ni1–Cl26": 2.37, "Al27–C32": 1.97, "Al27–Cl36": 2.3, "Al27–H37": 1.78}, "bader_charge_e": -3.57, "bader_charges_e": {"Ni1": -1.19, "C2": 0.32, "N6": -0.95, "C7": 0.34, "C11": 0.35, "C14": 0.28, "N17": -0.92, "C18": 0.3, "C22": 0.28, "Cl26": -0.75, "Al27": 1.52, "C28": -0.85, "C32": -0.69, "Cl36": -0.9}, "work_function_eV": {"clean": 3.88, "with_it": 3.45}, "largest_move_of_a_slab_atom_Å": 0.37}}, "notes": ["Whatever has over nine atoms other than H is in a wider cell than the rest. Each energy is taken against its own cell's clean slab."], "run_times": ["a search for a fragment's poses with the learned potential PET-MAD (170 atoms): 2,505 s on 16 vCPUs (Intel Xeon).", "a search for a step's saddles with the learned potential PET-MAD, 2 runs (181 atoms): 4,666 to 8,264 s each on 16 vCPUs (AMD EPYC, Intel Xeon).", "rev-vdW-DF2 search for a saddle and its ends in our DFT code, with the learned potential PET-MAD choosing the steps, 3 runs (181 atoms): 3,035 to 6,937 s each on 16 vCPUs (AMD EPYC, Intel Xeon).", "rev-vdW-DF2 relaxation of a slab in our DFT code (144 atoms): 128 s on 16 vCPUs (Intel Xeon).", "rev-vdW-DF2 single point on a slab in our DFT code, with a search for lower electronic states, 2 runs (144 atoms): 99 to 707 s each on 16 vCPUs (AMD EPYC, Intel Xeon).", "r²SCAN+rVV10 single point on a slab in our DFT code, with a search for lower electronic states, 2 runs (144 to 181 atoms): 379 to 380 s each on 16 vCPUs (AMD EPYC, Intel Xeon).", "optB88-vdW single point on a slab in our DFT code, with a search for lower electronic states, 2 runs (144 to 181 atoms): 102 to 189 s each on 16 vCPUs (AMD EPYC, Intel Xeon).", "RPBE single point on a slab in our DFT code, with a search for lower electronic states, 2 runs (144 to 181 atoms): 76 to 102 s each on 16 vCPUs (AMD EPYC).", "searches for saddles and their ends with a learned potential, and not DFT (181 atoms): 41 s on one shared H100.", "a run of our DFT code that needed more memory (181 atoms): 403 s on 16 vCPUs (AMD EPYC).", "rev-vdW-DF2 single point on a slab in our DFT code, with a search for lower electronic states (181 atoms): 392 s on 32 vCPUs (AMD EPYC).", "rev-vdW-DF2 force constants of an adsorbate by finite differences in our DFT code, 7 runs (181 atoms): 994 to 3,190 s each on 16 vCPUs (AMD EPYC, Intel Xeon)."]}